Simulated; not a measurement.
{"formula": "CaAlTaO5", "space_group": "C2/c", "property": "infrared spectrum", "method": {"name": "r²SCAN, from the harmonic vibrations at Γ and the Born charges", "program": "dft", "known_error": "In our tests of r²SCAN on 200 measured infrared and Raman lines of 41 crystals, half of the frequencies were within 1.6% and nine in ten within 7%, soft ones worst, but no intensity was compared with a measurement."}, "notes": ["By symmetry, the optical modes are 9Ag + 12Bg, seen in Raman spectra alone; and 11Au + 13Bu, seen in infrared spectra alone.", "The lines are at their harmonic, transverse frequencies. Stability away from Γ wasn't calculated. Intensities are areas, averaged over directions and for a mole of the formula as it's written. A relative one has the largest as 100, and is null where symmetry forbids the line. Brackets give the direction of the field that is absorbed. Only the main shares of the kinetic energy are given. A line with no motion named may still stretch bonds.", "The values leave out spin–orbit coupling.", "The remaining notes are on the crystal's structure and ground state.", "In a wide-gap oxide of Ti, V, Nb, Ta, Mo or W, the gap in r²SCAN is typically 0 to 15% below the measured edge of absorption, by our tests."], "caution": "Some of these results are doubtful; see the notes after them.", "structure": {"cell": {"a": 6.719, "b": 8.939, "c": 7.368, "beta": 114.4}, "sites": [["Ca", "4e", 0, 0.3325, 0.25], ["Al", "4e", 0, 0.6835, 0.25], ["Ta", "4a", 0, 0, 0], ["O", "4e", 0, 0.0744, 0.25], ["O", "8f", 0.1037, 0.2038, 0.6128], ["O", "8f", 0.1913, 0.4419, 0.9127]], "relaxed_in": "r²SCAN", "starting_structure": "a calculated one from the Materials Project"}, "values": {"infrared_active_lines": 24, "strongest_line_cm-1": 563, "its_intensity_km_per_mol": 1423, "total_intensity_km_per_mol": 8854, "highest_polar_longitudinal_frequency_cm-1": 898, "lines": [{"frequency_cm-1": 44, "symmetry": "Bg", "relative_intensity": null, "raman_active": true, "kinetic_energy": "Ca 72%, O 26%"}, {"frequency_cm-1": 59, "symmetry": "Bu (⊥ b)", "relative_intensity": 10, "raman_active": false, "kinetic_energy": "Ca 79%"}, {"frequency_cm-1": 94, "symmetry": "Bu (⊥ b)", "relative_intensity": 13, "raman_active": false, "kinetic_energy": "Ta 70%, O 18%"}, {"frequency_cm-1": 111, "symmetry": "Au (∥ b)", "relative_intensity": 0, "raman_active": false, "kinetic_energy": "Ta 65%, O 30%"}, {"frequency_cm-1": 132, "symmetry": "Bu (⊥ b)", "relative_intensity": 36, "raman_active": false, "kinetic_energy": "O 53%, Ta 29%"}, {"frequency_cm-1": 135, "symmetry": "Bg", "relative_intensity": null, "raman_active": true, "kinetic_energy": "O 63%, Ca 26%"}, {"frequency_cm-1": 158, "symmetry": "Ag", "relative_intensity": null, "raman_active": true, "kinetic_energy": "O 63%, Ca 26%"}, {"frequency_cm-1": 171, "symmetry": "Bg", "relative_intensity": null, "raman_active": true, "kinetic_energy": "O 84%"}, {"frequency_cm-1": 204, "symmetry": "Au (∥ b)", "relative_intensity": 0, "raman_active": false, "kinetic_energy": "Ta 74%"}, {"frequency_cm-1": 207, "symmetry": "Bu (⊥ b)", "relative_intensity": 21, "raman_active": false, "kinetic_energy": "Ca 42%, O 36%, Ta 17%"}, {"frequency_cm-1": 218, "symmetry": "Bu (⊥ b)", "relative_intensity": 19, "raman_active": false, "kinetic_energy": "O 65%, Ca 23%"}, {"frequency_cm-1": 219, "symmetry": "Bg", "relative_intensity": null, "raman_active": true, "kinetic_energy": "Ca 91%"}, {"frequency_cm-1": 243, "symmetry": "Au (∥ b)", "relative_intensity": 8, "raman_active": false, "kinetic_energy": "O 72%, Ta 22%"}, {"frequency_cm-1": 265, "symmetry": "Ag", "relative_intensity": null, "raman_active": true, "kinetic_energy": "Ca 61%, O 34%"}, {"frequency_cm-1": 271, "symmetry": "Au (∥ b)", "relative_intensity": 17, "raman_active": false, "kinetic_energy": "Ca 60%, Ta 23%, O 16%"}, {"frequency_cm-1": 277, "symmetry": "Bu (⊥ b)", "relative_intensity": 1, "raman_active": false, "kinetic_energy": "O 65%, Ca 17%"}, {"frequency_cm-1": 280, "symmetry": "Bg", "relative_intensity": null, "raman_active": true, "kinetic_energy": "O 68%, Al 31%"}, {"frequency_cm-1": 286, "symmetry": "Bu (⊥ b)", "relative_intensity": 63, "raman_active": false, "kinetic_energy": "O 78%, Ta 17%"}, {"frequency_cm-1": 287, "symmetry": "Ag", "relative_intensity": null, "raman_active": true, "kinetic_energy": "O 77%"}, {"frequency_cm-1": 288, "symmetry": "Au (∥ b)", "relative_intensity": 14, "raman_active": false, "kinetic_energy": "O 67%, Ta 16%"}, {"frequency_cm-1": 301, "symmetry": "Bu (⊥ b)", "relative_intensity": 5, "raman_active": false, "kinetic_energy": "O 82%"}, {"frequency_cm-1": 352, "symmetry": "Ag", "relative_intensity": null, "raman_active": true, "kinetic_energy": "O 99%"}, {"frequency_cm-1": 360, "symmetry": "Bg", "relative_intensity": null, "raman_active": true, "kinetic_energy": "O 77%, Al 23%"}, {"frequency_cm-1": 366, "symmetry": "Au (∥ b)", "relative_intensity": 52, "raman_active": false, "kinetic_energy": "O 88%"}, {"frequency_cm-1": 394, "symmetry": "Bg", "relative_intensity": null, "raman_active": true, "kinetic_energy": "O 85%"}, {"frequency_cm-1": 397, "symmetry": "Au (∥ b)", "relative_intensity": 7, "raman_active": false, "kinetic_energy": "O 83%"}, {"frequency_cm-1": 443, "symmetry": "Ag", "relative_intensity": null, "raman_active": true, "kinetic_energy": "O 97%"}, {"frequency_cm-1": 444, "symmetry": "Bu (⊥ b)", "relative_intensity": 29, "raman_active": false, "kinetic_energy": "O 47%, Al 43%"}, {"frequency_cm-1": 465, "symmetry": "Au (∥ b)", "relative_intensity": 3, "raman_active": false, "kinetic_energy": "O 84%"}, {"frequency_cm-1": 511, "symmetry": "Au (∥ b)", "relative_intensity": 0, "raman_active": false, "kinetic_energy": "O 60%, Al 32%"}, {"frequency_cm-1": 514, "symmetry": "Ag", "relative_intensity": null, "raman_active": true, "kinetic_energy": "O 73%, Al 26%"}, {"frequency_cm-1": 516, "symmetry": "Bg", "relative_intensity": null, "raman_active": true, "kinetic_energy": "O 66%, Al 33%"}, {"frequency_cm-1": 517, "symmetry": "Bu (⊥ b)", "relative_intensity": 28, "raman_active": false, "kinetic_energy": "O 59%, Al 34%"}, {"frequency_cm-1": 534, "symmetry": "Ag", "relative_intensity": null, "raman_active": true, "kinetic_energy": "O 86%"}, {"frequency_cm-1": 558, "symmetry": "Bg", "relative_intensity": null, "raman_active": true, "kinetic_energy": "O 72%, Al 26%"}, {"frequency_cm-1": 563, "symmetry": "Bu (⊥ b)", "relative_intensity": 100, "raman_active": false, "kinetic_energy": "O 99%"}, {"frequency_cm-1": 700, "symmetry": "Bu (⊥ b)", "relative_intensity": 66, "raman_active": false, "kinetic_energy": "O 68%, Al 32%", "motion": "stretches Al–O"}, {"frequency_cm-1": 728, "symmetry": "Au (∥ b)", "relative_intensity": 81, "raman_active": false, "kinetic_energy": "O 66%, Al 34%", "motion": "stretches Al–O"}, {"frequency_cm-1": 729, "symmetry": "Bg", "relative_intensity": null, "raman_active": true, "kinetic_energy": "O 80%, Al 20%", "motion": "stretches Al–O"}, {"frequency_cm-1": 750, "symmetry": "Bg", "relative_intensity": null, "raman_active": true, "kinetic_energy": "O 81%, Al 19%", "motion": "stretches Al–O"}, {"frequency_cm-1": 759, "symmetry": "Bu (⊥ b)", "relative_intensity": 48, "raman_active": false, "kinetic_energy": "O 75%, Al 25%", "motion": "stretches Al–O"}, {"frequency_cm-1": 765, "symmetry": "Ag", "relative_intensity": null, "raman_active": true, "kinetic_energy": "O 73%, Al 27%", "motion": "stretches Al–O"}, {"frequency_cm-1": 811, "symmetry": "Au (∥ b)", "relative_intensity": 2, "raman_active": false, "kinetic_energy": "O 96%", "motion": "stretches Al–O"}, {"frequency_cm-1": 877, "symmetry": "Ag", "relative_intensity": null, "raman_active": true, "kinetic_energy": "O 98%", "motion": "stretches Al–O"}, {"frequency_cm-1": 945, "symmetry": "Bg", "relative_intensity": null, "raman_active": true, "kinetic_energy": "O 90%"}]}, "ground_state": {"method": "r²SCAN", "program": "dft", "energy_above_hull_meV_per_atom": 7, "magnetic_order": "none"}, "notes_on_the_results": {"notes": ["The second strongest line, at 728 cm⁻¹, is 81% as strong as the strongest, so a small error could make them change places.", "The Born charges, as means over directions and each element's atoms, are 2.46 for Ca, 3.00 for Al, 6.59 for Ta and −2.41 for O."]}, "run_times": {"this_property": ["r²SCAN DFPT Γ-point phonons, permittivity and Born charges with their ground state (16 atoms, 48 k-points, 48-point k-mesh for the density and further k-points of its own for the field's response): 32 s on 16 vCPUs (AMD EPYC)."]}}